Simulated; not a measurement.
{"formula": "CaFe6As4", "space_group": "P-6m2", "property": "orbital make-up of the electronic states", "method": {"name": "r²SCAN, with Löwdin's projections of the states", "program": "our DFT code", "known_error": "In our tests on 61 crystals, our DFT code and VASP agreed within 0.05 eV on a centre and 1 point on a share nine times in ten, but another choice of orbitals often changes a share by 10 to 60% of itself, and typically moves a centre by 0.1 eV, or by 0.3 for an early metal's d and 0.7 for a metal's p."}, "notes": ["Our DFT code projects the states on free atoms' orbitals, made orthogonal by Löwdin's method, and our own script averages over energy, so counts and shares are approximate.", "A shell's centre is the mean energy of the middle 80% of its filled states, over all its element's atoms, and its marks are the means around their 10% and 90% points. Its count includes its share of the bonds, so a formally empty shell has one too.", "Energies are from the Fermi level, and states are counted down to −12 eV, or −17 for As 4s and As 4p. A shell may have gaps between its marks, so its centre is a mean and needn't be a level. Weight in a distant band can pull a mark far out, and the centre too.", "Densities of states are of both spins, and are converged to about 5%, except beside narrow peaks and in dips. Those at the Fermi level are averaged over about 0.1 eV, so beside a steep edge they take in its tail.", "The rest of the states lies in shells that aren't named, such as most elements' outer s, or in no orbital, as between the atoms. Most metals' empty p shells aren't projected on, so their neighbours' counts and shares take in part of that weight.", "The empty d shell of Ca is projected on for the shares, and not for the counts.", "The d shell of Ca is wide enough to take in part of the neighbours' states, so its weight at the Fermi level can be too high.", "The remaining notes are on the crystal's structure and ground state.", "r²SCAN puts the magnetic metals Cr, Fe and Co too low in energy beside many of their compounds, so one that has been made can seem unstable, most of all where that element is among its competing phases.", "r²SCAN can give a metal moments that are too large, or that the real one lacks, and can choose the wrong order."], "caution": "The crystal's structure or ground state is in some doubt; see the notes after the results.", "structure": {"cell": {"a": 7.041, "c": 3.886}, "sites": [["Ca", "1a", 0, 0, 0], ["Fe", "3j", 0.5494, 0.4506, 0], ["Fe", "3k", 0.2129, 0.7871, 0.5], ["As", "1c", "1/3", "2/3", 0], ["As", "3k", 0.8205, 0.1795, 0.5]], "relaxed_in": "r²SCAN", "starting_structure": "a calculated one from the Alexandria database"}, "values": {"filled_shells": {"Fe 3d": {"electrons_per_atom": 6.7, "centre_eV": -2.94, "lower_mark_eV": -5.0, "upper_mark_eV": -0.8}, "As 4s": {"electrons_per_atom": 1.7, "centre_eV": -12.12, "lower_mark_eV": -13.3, "upper_mark_eV": -7.8}, "As 4p": {"electrons_per_atom": 4.1, "centre_eV": -4.31, "lower_mark_eV": -6.6, "upper_mark_eV": -1.4}}, "states_at_the_fermi_level_per_eV_per_atom": 0.48, "mean_states_per_eV_per_atom_in_ranges_from_the_fermi_level": {"−1.5 to 0 eV": 0.64, "−0.3 to 0 eV": 0.58, "0 to 0.3 eV": 0.58, "0 to 1.5 eV": 0.8}, "shares_at_the_fermi_level_percent": {"Fe 3d": 76, "As 4p": 12, "Ca 3d": 4, "As 4s": 1, "the rest": 7}, "states_at_the_fermi_level_per_eV_per_atom_of_its_element": {"Ca 3d": 0.19, "Fe 3d": 0.67, "As 4s": 0.012, "As 4p": 0.16}}, "ground_state": {"method": "r²SCAN", "program": "our DFT code", "energy_above_hull_meV_per_atom": 100, "magnetic_order": "antiferromagnetic"}, "notes_on_the_results": {"notes": ["Within 1.5 eV of the Fermi level the density of states, per eV and atom and averaged over about 0.1 eV, is highest (1.01) at the upper end of that range. Within 1.5 eV of the Fermi level it is lowest (0.48) at the Fermi level.", "The remaining notes are on the crystal's structure and ground state.", "In its magnetic order, a distortion strains the crystal by up to 0.5% and shifts atoms by up to 0.04 Å, which is averaged out in the structure that is given."]}, "run_times": {"this_property": ["Our DFT code, r²SCAN single point with density of states, 2 runs (22 atoms, 6×6×6 k-mesh, 1,210-point k-mesh for the density of states, spin-polarised): 9.6 to 18 min each on 16 vCPUs.", "Of these, the runs added for the analysis of the shells (methods run: r²SCAN) used 4.7 vCPU-hours.", "Of these, the runs added for the analysis of the Fermi level (methods run: r²SCAN) used 2.6 vCPU-hours.", "A calculation may also rest on runs that weren't added for it."]}}